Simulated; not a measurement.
{"property": "capture of carriers at a defect's level", "host": "rutile SnO₂", "formula": "SnO2", "space_group": "P4_2/mnm", "defect": "Ag on a site of Sn", "symbol": "Ag_Sn", "level": "(0/-1)", "series": ["Capture at the levels of Ag_Sn in rutile SnO₂", "Capture at the (0/-1) level of Ag_Sn in rutile SnO₂, alone and with a neighbouring defect", "Capture at the (0/-1) level of defects on a site of Sn in rutile SnO₂", "Capture at the (0/-1) level of Ag on a cation's site, in several hosts"], "method": "Every value is calculated by DFT, and not measured, in our plane-wave PAW DFT code. Each is under its method's name: the screened hybrid HSE06; DD-r²SCAN, which is r²SCAN with a share of 1/ε∞ = 0.243 of unscreened exact exchange; the middle-range hybrid HISS; or plain r²SCAN, whose gap is too narrow. The cell has 120 sites, on r²SCAN's lattice, with one mean-value k-point and smooth cutoffs centred on 510 eV (HSE06 and HISS) and 540 eV (DD-r²SCAN and r²SCAN). Each charge's start came from a search of many sites, shapes and spins in r²SCAN and HSE06. HSE06 relaxed those starts. To find two states that a downhill path joins, one charge's structure is then given the other charge and relaxed. Each method relaxed both states at those spins, and followed each along the line through the minima, with closed shells kept unpolarised. Lower electronic states were searched for at both minima's structures, and not at the other points. The points take a looser SCF tolerance than the default, which moved a test's energy by under 0.2 meV. Where the carrier leaves its orbital on the defect, the difference of the two curves is extended as a straight line. Levels have Kumagai and Oba's correction (Phys. Rev. B 89, 195205), and count from that method's own band edges. The ions beyond the cell are added, as a second vibration that a point charge displaces, to the relaxation energies, Huang–Rhys factors, light, barriers and cross-sections. Cross-sections follow Alkauskas, Yan and Van de Walle (Phys. Rev. B 90, 075202), on each method's anharmonic curves. All take HSE06's electron–phonon coupling with the bands within 26 meV of the edge, uncorrected for the cell's charge, and a point charge's Sommerfeld factor at HSE06's harmonic mean mass. That analysis is by our own code. There is no spin–orbit coupling, dispersion term, vibrational entropy or narrowing of the gap by vibrations.", "lab_check": {"result": "This kind missed most of the marks that were set before it was compared with measurements. Only its levels passed. The figures are HSE06's, mostly for Si, Ge and GaN, and no gate oxide or silicon nitride was checked.", "levels": "Passed in HSE06 and DD-r²SCAN, and missed in the other two. 55 of 57 were found, and missed by 0.13 eV on average (10% of the gap), and by up to 0.67. DD-r²SCAN's missed by 0.13, HISS's by 0.18 and r²SCAN's by 0.28. Differences within a host missed by 0.14 eV, which is 90% of their mean size, though those over 0.2 eV had the right sign in 93% of pairs. The only three in oxides (Ga₂O₃ and ZnO) were all about 0.4 eV too shallow (34 to 71% of their depth). HSE06's gaps of GaN and AlN are 8% too narrow, and the other hybrids' 5 to 16% too wide. Oxides' gaps may be further off.", "relaxation_energies": "Missed. 20 were too large by 0.17 eV on average (53% of the measured mean), as an offset and not a factor, and the other hybrids' were larger still. In GaN about 0.07 eV of that comes from how the measured ones are defined. Changes within a host were good to 28%, and those over 0.1 eV had the right sign in 96% of pairs. Ten phonon energies were 37% too low, largely as they leave out the ions beyond the cell.", "light": "Missed. All 16 energies were too low, by 0.45 eV on average (17%; DD-r²SCAN's missed by 12% and HISS's by 11%) and by up to 1.3 in ZnO, though changes over 0.2 eV within a host all had the right sign. Ten widths in GaN were within 11% on average, but their order was unreliable.", "cross_sections": "Missed badly. 30 of 44 got a value. The 16 that release under three times their relaxation energy were off by a median factor of 10, and by up to 10⁵. The other 14 were off by a median factor of about 6,000, and by up to 10¹⁰ or more, nearly all too low, as were all 7 at attractive centres.", "barriers": "Missed. The cross-sections' own had a value for only 11, which missed by 0.02 eV on average, or as much as their size. Of the 16 classical barriers on the curves, 8 were under 0.1 eV, and the rest were 0.12 to 2.3 eV. So a high barrier or a small cross-section here doesn't show that the real capture is slow."}, "known_error": "A random sample, of 69 levels of 25 defects, was repeated in HSE06 in a cell about twice as large, at one k-point. In gaps over 2 eV the levels moved by 0.3% of the gap on average, the relaxation energies by 1.5% of their mean and the barriers by 5% of theirs. In narrower gaps those were 1.3%, 7% and 27%, the last mostly in a few cases. Cross-sections typically moved under twofold, but at worst by over 10⁵ (in Ge). By the later, fuller set of those repeats, about one in nine distances between the minima, and one in seven Huang–Rhys factors, moved by 10% or more. Searching 26 crossings in all coordinates changed their barriers by about 20% of their mean, and lowered 5 by over 0.1 eV. In a small cell, VASP's HSE06 repeated 172 sums of the two relaxation energies to 0.3% of their mean in the wider gaps, and to 0.5% in the narrower. In one more it ended in another electronic state, and was 55% higher. A barrier that rests on an extended curve is rough. Searching 47 defects again, with three times the random moves, found a state that was over 0.1 eV lower at 5 of their 154 stable charges (3%), all in oxides.", "definitions": "Q is the mass-weighted distance along the straight line from the higher charge's minimum (x = 0) to the lower's (x = 1). A charge's relaxation energy is its energy at the other's structure above its own minimum. Its phonon energy is from the cell's curvature along Q about that minimum, and its Huang–Rhys factor counts the phonons in its relaxation. A barrier on the curves is the least classical energy at which the two states meet, with the carrier at its band's edge. Tunnelling or a crossing off the line can make a real activation energy far lower, and a repulsive centre's field adds to it. Marcus's is (released − λ)²/4λ, for the mean relaxation energy λ, where the two are within twofold. A capture is inverted if it releases more than the final charge's relaxation energy. Light's energies are vertical ones, between the level and that band's edge. They're given where they lie in the gap and both charges keep the carrier on the defect, and don't show that it glows. A width is at half height, for a Gaussian. It takes one vibration along the line for all those in the cell, and so is narrower than they would give wherever soft and stiff ones both take part. A cross-section is for direct capture by many phonons alone, into one final structure, and is the coefficient over √(3kT/m), with the density-of-states mass. It leaves out capture through excited or hydrogen-like states, other vibrations, Auger capture and light, so a real one can be far larger. The carrier is taken to be in its band, though many oxides trap holes by themselves. A host's atom between the sites, with an empty site beside it, has sometimes just swung aside by about 1 Å, with its bonds whole. A small v is a vacancy.", "band_gap_eV": {"HSE06": 2.86, "DD-r²SCAN": 3.99, "HISS": 4.05, "r²SCAN": 1.78}, "level_above_valence_band_eV": {"HSE06": 1.42, "DD-r²SCAN": 1.74, "HISS": 1.71, "r²SCAN": 0.88}, "distance_between_the_minima_u½Å": {"HSE06": 1.52, "DD-r²SCAN": 1.53, "HISS": 1.58, "r²SCAN": 1.39}, "longest_move_of_an_atom_Å": {"HSE06": 0.12, "DD-r²SCAN": 0.12, "HISS": 0.12, "r²SCAN": 0.1}, "part_of_each_relaxation_energy_from_ions_beyond_the_cell_eV": 0.28, "states": [{"charge": 0, "net_spin_μB": 1, "structure_in_HSE06": "One Ag lies on a 6-fold site of Sn, with 6 O at 2.02 to 2.17 Å.", "relaxation_energy_eV": {"HSE06": 0.79, "DD-r²SCAN": 0.82, "HISS": 0.89, "r²SCAN": 0.66}, "phonon_energy_meV": {"HSE06": 46, "DD-r²SCAN": 47, "HISS": 48, "r²SCAN": 43}, "Huang_Rhys_factor": {"HSE06": 15.0, "DD-r²SCAN": 15.0, "HISS": 16.0, "r²SCAN": 12.0}}, {"charge": -1, "net_spin_μB": 2, "structure_in_HSE06": "One Ag lies on a 6-fold site of Sn, with 6 O at 2.12 to 2.14 Å.", "relaxation_energy_eV": {"HSE06": 0.9, "DD-r²SCAN": 0.94, "HISS": 1.02, "r²SCAN": 0.77}, "phonon_energy_meV": {"HSE06": 46, "DD-r²SCAN": 47, "HISS": 48, "r²SCAN": 45}, "Huang_Rhys_factor": {"HSE06": 17.0, "DD-r²SCAN": 18.0, "HISS": 19.0, "r²SCAN": 14.0}}], "electron_capture": {"reaction": "Ag_Sn(0) + e⁻ → Ag_Sn(-1)", "centre": "neutral", "energy_released_eV": {"HSE06": 1.44, "DD-r²SCAN": 2.25, "HISS": 2.34, "r²SCAN": 0.9}, "barrier_on_the_curves_eV": {"HSE06": 0.07, "r²SCAN": 0.01}, "Marcus's_barrier_eV": {"HSE06": 0.11, "DD-r²SCAN": 0.54, "HISS": 0.51, "r²SCAN": 0.01}, "emitted_light_eV": {"HSE06": 0.54, "DD-r²SCAN": 1.31, "HISS": 1.32, "r²SCAN": 0.14}, "its_width_at_0_K_eV": {"DD-r²SCAN": 0.57, "HISS": 0.59}, "absorbed_light_that_frees_the_carrier_eV": {"HSE06": 2.23, "DD-r²SCAN": 3.07, "HISS": 3.23, "r²SCAN": 1.56}, "direct_multiphonon_cross_section_at_300_K_cm²": {"HSE06": 1.1e-17, "DD-r²SCAN": 1.2e-20, "HISS": 1.8e-20, "r²SCAN": 4.3e-17}, "its_range_among_the_hybrids_in_decades": 3.0, "in_HSE06": {"coupling_eV_per_u½Å": 0.0051, "coupling_taken_at": "Ag_Sn(-1)", "Sommerfeld_factor_at_300_K": 1.0, "coefficient_at_300_K_cm³_per_s": 2.6e-10, "cross_section_cm²": {"150 K": 1.1e-17, "450 K": 1.2e-17}, "its_activation_energy_near_300_K_eV": 0.0}}, "hole_capture": {"reaction": "Ag_Sn(-1) + h⁺ → Ag_Sn(0)", "centre": "attractive", "energy_released_eV": {"HSE06": 1.42, "DD-r²SCAN": 1.74, "HISS": 1.71, "r²SCAN": 0.88}, "barrier_rests_on_an_extended_curve_in": "HSE06, DD-r²SCAN, HISS and r²SCAN", "barrier_on_the_curves_eV": {"r²SCAN": 0.02}, "Marcus's_barrier_eV": {"HSE06": 0.1, "DD-r²SCAN": 0.21, "HISS": 0.15, "r²SCAN": 0.01}, "emitted_light_eV": {"HSE06": 0.63, "DD-r²SCAN": 0.92, "HISS": 0.82, "r²SCAN": 0.22}, "its_width_at_0_K_eV": {"HSE06": 0.45, "DD-r²SCAN": 0.45, "HISS": 0.47}, "absorbed_light_that_frees_the_carrier_eV": {"HSE06": 2.32, "DD-r²SCAN": 2.68, "HISS": 2.73, "r²SCAN": 1.64}, "doubts_on_the_cross_section": "The coupling along the line is very weak, as it is where symmetry forbids it, so other vibrations, or a band just past the edge, may carry the capture. An attractive centre often captures much faster through its hydrogen-like states.", "direct_multiphonon_cross_section_at_300_K_cm²": {"HSE06": 1.2e-19, "DD-r²SCAN": 4.8e-21, "HISS": 2.2e-20, "r²SCAN": 2e-18}, "its_range_among_the_hybrids_in_decades": 1.4, "in_HSE06": {"coupling_eV_per_u½Å": 0.0002, "coupling_taken_at": "Ag_Sn(0)", "Sommerfeld_factor_at_300_K": 17.0, "coefficient_at_300_K_cm³_per_s": 1.2e-12, "cross_section_cm²": {"150 K": 1.5e-19, "450 K": 1.4e-19}, "its_activation_energy_near_300_K_eV": 0.0}}, "agreement_between_methods": {"the_level_lies": {"in the gap's lower half": "HSE06, DD-r²SCAN, HISS and r²SCAN"}, "the_lower_barrier_on_the_curves_is": {"the electron's": "HSE06", "neither, within 0.05 eV or both too high": "DD-r²SCAN and r²SCAN", "the hole's": "HISS"}, "the_electron's_capture_is": {"inverted": "HSE06, DD-r²SCAN, HISS and r²SCAN"}, "the_hole's_capture_is": {"inverted": "HSE06, DD-r²SCAN, HISS and r²SCAN"}, "range_of_λ_among_the_hybrids_as_percent_of_its_mean": 12}, "atoms_in_HSE06": {"orbital_that_takes_the_carrier": "By Löwdin's projections at x = 0.5 and one k-point, which can make like atoms differ, it has 32% on Ag1 (mostly d), 14% on O1 (mostly p), 14% on O2 (mostly p), 13% on O4 (mostly p) and 13% on O3 (mostly p), and 2% on the half of the atoms that is furthest from the defect.", "bonds_and_near_distances_that_change_most_Å_from_0_to_-1": ["O3–Ag1 2.025 → 2.142", "O4–Ag1 2.025 → 2.141", "O1–Ag1 2.019 → 2.118", "O2–Ag1 2.020 → 2.117", "Sn2–O4 2.093 → 2.017", "Sn1–O3 2.093 → 2.017"], "columns": "atom | place at x = 0, in Å from the defect's middle | move to x = 1, in Å | moments at x = 0 and 1, in μB | Bader charges likewise", "nearest_atoms": ["Ag1 | 0.00 0.00 0.00 | 0.00 0.00 0.00 | 0.34 0.88 | 1.51 1.39", "O1 | -1.43 -1.43 0.00 | -0.07 -0.07 0.00 | 0.03 0.14 | -1.13 -1.21", "O2 | 1.43 1.43 0.00 | 0.07 0.07 0.00 | 0.03 0.14 | -1.13 -1.21", "O3 | -0.89 0.89 1.58 | -0.05 0.05 0.09 | 0.03 0.17 | -1.12 -1.21", "O4 | 0.89 -0.89 -1.58 | 0.05 -0.05 -0.09 | 0.03 0.17 | -1.12 -1.21", "O5 | -0.96 0.96 -1.69 | 0.02 -0.02 0.01 | 0.22 0.17 | -1.18 -1.21", "O6 | 0.96 -0.96 1.69 | -0.02 0.02 -0.01 | 0.22 0.17 | -1.18 -1.21", "Sn1 | -2.37 2.37 1.58 | 0.01 -0.01 0.02 | 0.00 0.01 | 2.63 2.63", "Sn2 | 2.37 -2.37 -1.58 | -0.01 0.01 -0.02 | 0.00 0.01 | 2.63 2.63"]}, "curves_in_HSE06": {"columns": "x | Q in u½Å | the cell's energy in eV above its own minimum, of Ag_Sn(0) | of Ag_Sn(-1). Brackets mark a point that the curve leaves out, as one charge's electrons are changing their state there or before it, and a dash one that wasn't obtained.", "points": ["-1.92 | -2.92 | 2.629 | –", "-1.45 | -2.21 | 1.423 | (3.692)", "-0.98 | -1.50 | 0.620 | 2.595", "-0.50 | -0.76 | 0.153 | 1.445", "0.00 | 0.00 | 0.000 | 0.623", "0.25 | 0.38 | 0.035 | 0.346", "0.50 | 0.76 | 0.137 | 0.152", "0.75 | 1.14 | 0.300 | 0.037", "1.00 | 1.52 | 0.507 | 0.000", "1.48 | 2.26 | (0.898) | 0.135", "2.02 | 3.08 | – | 0.593", "2.58 | 3.93 | – | 1.394", "3.17 | 4.83 | – | 2.594"]}, "host_crystal": {"primitive_cell_Å": ["0.0000 0.0000 3.2007", "4.7596 0.0000 0.0000", "0.0000 4.7596 0.0000"], "supercell_matrix": [[-2, 2, -1], [2, -1, -2], [-2, -2, 1]], "nearest_image_Å": 12.4, "means_over_directions_in_r²SCAN": {"optical_permittivity": 4.12, "static_permittivity": 11.2, "mean_longitudinal_optical_phonon_meV": 79}, "masses_of_one_band_and_valley_in_HSE06": {"electron": {"density_of_states": 0.23, "harmonic_mean": 0.23}, "hole": {"density_of_states": 1.4, "harmonic_mean": 1.4}}}, "run_times": ["HSE06 relaxation and search for lower electronic states in our DFT code, 3 runs (120 atoms): 19 to 27 s each on one H100.", "HSE06 in our DFT code: both charges' relaxations, the points of both curves, and the searches for lower electronic states (120 atoms): 151 s on one H100.", "HSE06 relaxation of the perfect supercell, and band edges in the primitive cell, in our DFT code (120 atoms): 16 s on one H200.", "HSE06 electron–phonon couplings with the band edges in our DFT code (120 atoms): 120 s on one H100.", "DD-r²SCAN in our DFT code: both charges' relaxations, the points of both curves, and the searches for lower electronic states (120 atoms): 200 s on one H100.", "DD-r²SCAN relaxation of the perfect supercell, and band edges in the primitive cell, in our DFT code (120 atoms): 12 s on one H200.", "HISS in our DFT code: both charges' relaxations, the points of both curves, and the searches for lower electronic states (120 atoms): 203 s on one H100.", "HISS relaxation of the perfect supercell, and band edges in the primitive cell, in our DFT code (120 atoms): 22 s on one H200.", "r²SCAN in our DFT code: both charges' relaxations, the points of both curves, and the searches for lower electronic states (120 atoms): 630 s on 32 vCPUs (AMD EPYC 9755).", "r²SCAN relaxation of the perfect supercell, and band edges in the primitive cell, in our DFT code (120 atoms): 14 s on 32 vCPUs (Intel Xeon)."]}